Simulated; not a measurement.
{"formula": "CaLaMo2O8", "space_group": "I-4", "property": "Bader charges", "method": {"name": "r²SCAN+U (U = 2.7 eV on Mo), with Bader's analysis of the density", "program": "our DFT code", "known_error": "In our tests on over 100 crystals, our DFT code's and VASP's mean charges of an element differed by 0.01 e in the median, and by about 0.3 e at most, in perchlorates, where our DFT code's match a calculation with all the electrons."}, "notes": ["Sites are numbered by element in the order of the structure's list, and are given only where an element's atoms differ by 0.05 e or more.", "A Bader charge is not an oxidation state: in a salt it's usually smaller, and in an alloy it also counts how the atoms share the space.", "Our own script averages the atoms' charges, and gives any maximum of the density on a bond between two like atoms of a non-metal or metalloid to those atoms.", "The remaining notes are on the crystal's structure and ground state.", "The gap in r²SCAN+U may be too narrow, but a U on Mo or W can also open a gap in a crystal that is really a metal.", "r²SCAN+U can choose the wrong magnetic order, or give one to a crystal that really has none.", "A U can give moments to a compound with one d electron that really has none, as it does the metal SrVO₃, and VO₂, whose ions really pair."], "structure": {"cell": {"a": 5.324, "c": 11.545}, "sites": [["Ca", "2a", 0, 0, 0], ["La", "2c", 0, 0.5, 0.25], ["Mo", "2b", 0, 0, 0.5], ["Mo", "2d", 0, 0.5, 0.75], ["O", "8g", 0.159, 0.2338, 0.4182], ["O", "8g", 0.1558, 0.7547, 0.8316]], "relaxed_in": "r²SCAN+U (U = 2.7 eV on Mo)", "starting_structure": "a calculated one from the Alexandria database"}, "values": {"mean_charges_e": {"Ca": 1.67, "La": 2.25, "Mo": 2.67, "O": -1.16}, "charges_of_unlike_sites_e": {"Mo1": 2.81, "Mo2": 2.54, "O1": -1.12, "O2": -1.2}, "mean_basin_volumes_Å3": {"Ca": 11.9, "La": 17.4, "Mo": 10.4, "O": 14.2}}, "ground_state": {"method": "r²SCAN+U", "program": "our DFT code", "energy_above_hull_meV_per_atom": 30, "magnetic_order": "antiferromagnetic"}, "run_times": {"this_property": ["Our DFT code, r²SCAN+U single point with Bader charges (24 atoms, 128 k-points, spin-polarised): 1.9 min on 16 vCPUs (AMD EPYC)."]}}